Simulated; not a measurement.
{"formula": "C8H20F6N4O6PRh2", "space_group": "P-1", "property": "orbital make-up of the electronic states", "method": {"name": "r²SCAN+rVV10, with Löwdin's projections of the states", "program": "our DFT code", "known_error": "In our tests on 61 crystals, our DFT code and VASP agreed within 0.05 eV on a centre and 1 point on a share nine times in ten, but another choice of orbitals often changes a share by 10 to 60% of itself, and typically moves a centre by 0.1 eV, or by 0.3 for an early metal's d and 0.7 for a metal's p."}, "notes": ["Our DFT code projects the states on free atoms' orbitals, made orthogonal by Löwdin's method, and our own script averages over energy, so counts and shares are approximate.", "A shell's centre is the mean energy of the middle 80% of its filled states, over all its element's atoms, and its marks are the means around their 10% and 90% points. Its count includes its share of the bonds, so a formally empty shell has one too.", "What a shell has below the lowest energy that is counted, as in the 2s bands of N, O and F, is left out, so its count can be short.", "Energies are from the valence-band top, and states are counted down to −12 eV. A shell may have gaps between its marks, so its centre is a mean and needn't be a level. Weight in a distant band can pull a mark far out, and the centre too.", "The shares of the highest filled and the lowest empty state are means over any states that are degenerate with them. Those within 0.3 eV can differ, since a flatter band nearby can outweigh that state.", "The rest of the states lies in shells that aren't named, such as most elements' outer s, or in no orbital, as between the atoms. Most metals' empty p shells aren't projected on, so their neighbours' counts and shares take in part of that weight.", "The remaining notes are on the crystal's structure and ground state.", "r²SCAN+rVV10 can choose the wrong magnetic order, or give one to a crystal that really has none."], "caution": "The crystal's structure or ground state is in some doubt; see the notes after the results.", "structure": {"cell": {"a": 6.549, "b": 7.623, "c": 9.476, "alpha": 91.48, "beta": 92.31, "gamma": 110.44}, "sites": [["N", "2i", 0.1103, 0.6566, 0.7092], ["N", "2i", 0.3119, 0.5843, 0.3856], ["H", "2i", 0.1077, 0.7497, 0.7868], ["H", "2i", 0.1958, 0.045, 0.4169], ["H", "2i", 0.2108, 0.165, 0.2872], ["H", "2i", 0.2463, 0.4722, 0.9502], ["H", "2i", 0.3792, 0.7172, 0.9328], ["H", "2i", 0.3729, 0.153, 0.7176], ["H", "2i", 0.4478, 0.5623, 0.3526], ["H", "2i", 0.4261, 0.9266, 0.2048], ["H", "2i", 0.4394, 0.97, 0.6329], ["H", "2i", 0.5009, 0.5552, 0.8732], ["Rh", "2i", 0.0749, 0.3824, 0.4672], ["C", "2i", 0.231, 0.5563, 0.7413], ["C", "2i", 0.3189, 0.7573, 0.3793], ["C", "2i", 0.3477, 0.5792, 0.883], ["C", "2i", 0.4957, 0.8984, 0.3049], ["P", "1a", 0, 0, 0], ["O", "2i", 0.1715, 0.8111, 0.4334], ["O", "2i", 0.2331, 0.1757, 0.3891], ["O", "2i", 0.2506, 0.4312, 0.6551], ["F", "2i", 0.015, 0.1214, 0.8622], ["F", "2i", 0.1428, 0.1894, 0.0936], ["F", "2i", 0.2218, 0.9662, 0.9616]], "relaxed_in": "r²SCAN+rVV10", "starting_structure": "a measured one from the Crystallography Open Database"}, "values": {"filled_shells": {"N 2p": {"electrons_per_atom": 4.0, "centre_eV": -5.3, "lower_mark_eV": -9.7, "upper_mark_eV": -1.6}, "H 1s": {"electrons_per_atom": 0.5, "centre_eV": -6.29, "lower_mark_eV": -9.6, "upper_mark_eV": -3.9}, "Rh 4d": {"electrons_per_atom": 7.5, "centre_eV": -2.09, "lower_mark_eV": -6.2, "upper_mark_eV": -0.1}, "C 2p": {"electrons_per_atom": 2.5, "centre_eV": -5.71, "lower_mark_eV": -8.0, "upper_mark_eV": -3.4}, "P 3p": {"electrons_per_atom": 0.8, "centre_eV": -9.15, "lower_mark_eV": -9.4, "upper_mark_eV": -8.7}, "O 2p": {"electrons_per_atom": 4.8, "centre_eV": -4.97, "lower_mark_eV": -8.8, "upper_mark_eV": -1.9}, "F 2p": {"electrons_per_atom": 5.4, "centre_eV": -5.91, "lower_mark_eV": -8.8, "upper_mark_eV": -4.1}}, "shares_within_0.3_eV_of_the_valence_band_top_percent": {"Rh 4d": 81, "O 2p": 9, "N 2p": 6, "H 1s": 1, "C 2p": 1, "the rest": 1}, "shares_within_0.3_eV_of_the_conduction_band_bottom_percent": {"Rh 4d": 63, "O 2p": 17, "N 2p": 16, "C 2p": 2, "the rest": 2}, "shares_of_the_highest_filled_state_percent": {"Rh 4d": 87, "O 2p": 8, "N 2p": 2, "H 1s": 1, "C 2p": 1, "the rest": 1}, "shares_of_the_lowest_empty_state_percent": {"Rh 4d": 64, "O 2p": 17, "N 2p": 15, "C 2p": 2, "H 1s": 1, "the rest": 2}, "other_spins_edge_below_the_valence_band_top_eV": 0.01, "other_spins_edge_above_the_conduction_band_bottom_eV": 1.88, "top_and_bottom_have_opposite_spins": false}, "ground_state": {"method": "r²SCAN+rVV10", "program": "our DFT code", "energy_above_hull_meV_per_atom": 139, "magnetic_order": "ferromagnetic", "kind_of_order_is_decided_in_this_method": false}, "notes_on_the_results": {"notes": ["The remaining notes are on the crystal's structure and ground state.", "The magnetic order is undecided, since the lowest states are too close to rank with confidence.", "Where a spin is spread over several atoms, as here, the gap in r²SCAN+rVV10 was typically about half of HSE06's in our tests."]}, "run_times": {"this_property": ["Our DFT code, r²SCAN+rVV10 single point with density of states (47 atoms, 60 k-points, 432-point k-mesh for the density of states, spin-polarised): 3.8 min on 16 vCPUs (AMD EPYC)."]}}